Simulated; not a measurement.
{"material": "amorphous La₅₀Zr₄₀Hf₁₀ oxide", "nominal_atomic_percent": {"Hf": 3.64, "La": 18.18, "O": 63.64, "Zr": 14.55}, "how_its_cells_were_made": "The learned potential PET-MAD-S 1.6 cooled 6 melts of about 99 atoms (starting temperature 4100 to 4500 K) at 91 to 290 K/ps, with its pressure corrected to DFT's, to 45% of their starting temperature, and then to 300 K in a few ps. VASP, in r²SCAN+rVV10 without spin, then relaxed each glass's atoms and volume at 0 K. Springs kept the hot anions from pairing. So fast a quench leaves more disorder than a real glass has, and the composition may really crystallise or unmix.", "cells": 6, "density": {"method": "The volume that VASP's r²SCAN+rVV10 gave after the learned potential's quench.", "known_error": "It was 4% from the measured density (root mean square) in 45 oxide glasses and dense films.", "g_per_cm3": 6.26}, "thermal_conductivity": {"method": "Calculated by the harmonic theory of Allen and Feldman, in r²SCAN+rVV10 without spin, by our plane-wave PAW DFT code. That relaxed each cell's atoms again at its volume, to 0.003 eV/Å, and found its force constants by perturbation theory, at 500 eV and Γ. They were interpolated to 4×4×4 wavevectors, with the long-ranged forces of the Born charges. A mode's diffusivity sums its couplings to the others by the heat flux, and we gave that sum's delta function a Gaussian's standard deviation of 0.95 to 0.99 meV, which is four spacings of the lower half of the modes. The modes have Bose–Einstein statistics, and the structure is frozen at every temperature. Anharmonicity, the long free paths of sound waves, any electrons' heat and a film's interfaces are left out.", "known_error": "It usually reads low, and it failed its check on films. For about 55 bulk oxide glasses at room temperature, it gave a median 0.8 of the measured value, and 0.65 to 1.1 for eight in ten. About a quarter of those were measured as diffusivities, which we multiplied by our own heat capacities. For 19 oxide and nitride films the median was 0.8 too, but that range was 0.5 to 1.6, and it predicted the changes between one laboratory's films no better than assuming none. In–Zn and In–Ga–Zn oxides read 0.45 to 0.75, and no oxide of Hf or Zr could be checked. Other temperatures are nearly unchecked, and the cold values can be much lower still, as Si₃N₄'s was at 100 K.", "numerical_tests": "In tests on three to fourteen oxide cells each, other k-points, a higher cutoff or HSE06 moved the value at 300 K by under 2%. Twice the atoms moved Al₂O₃'s by 2%, and SiO₂'s by −1 ± 8%. VASP's force constants, with our own sum, agreed within 3% in two cells.", "cautions": ["Some of these results are doubtful; see the notes after them."], "at_300_k_w_per_m_k": 0.802, "its_standard_error_over_the_cells": 0.008, "by_cell_at_300_k_w_per_m_k": {"1": 0.784, "2": 0.807, "3": 0.771, "4": 0.811, "5": 0.814, "6": 0.826}, "thermal_diffusivity_at_300_k_mm2_per_s": 0.351, "by_temperature_w_per_m_k": {"100 K": 0.425, "150 K": 0.577, "200 K": 0.683, "250 K": 0.754, "300 K": 0.802, "400 K": 0.859, "500 K": 0.89, "600 K": 0.908}, "notes_on_the_results": {"cautions": ["In cell 6, the Bragg reflections are near or over our limit for a glass, so there may be some crystalline order.", "In cell 4, some interpolated modes away from Γ are imaginary, and are left out."]}}, "minimum_thermal_conductivity": {"method": "Cahill and Pohl's formula, for comparison, with the speeds of sound from Voigt's averages of VASP's r²SCAN+rVV10 elastic constants. For those a learned potential proposed how the ions follow a strain.", "known_error": "For about 75 oxides and nitrides, the value at 300 K was a median 1.0 times the measured one, and 0.7 to 1.6 for eight in ten. Such cells' Young's moduli average about a fifth under the measured ones, so the speeds are probably a tenth low.", "longitudinal_and_transverse_speeds_km_per_s": [4.84, 2.52], "at_300_k_w_per_m_k": 0.84, "at_high_temperature_w_per_m_k": 0.92}, "thermodynamics": {"method": "Our harmonic sums over the same r²SCAN+rVV10 modes of our DFT code, at constant volume.", "known_error": "They weren't checked against measurements. They leave out anharmonicity, expansion, the glass transition and the configurational entropy.", "heat_capacity_j_per_g_k": {"100 K": 0.166, "150 K": 0.243, "200 K": 0.299, "250 K": 0.338, "300 K": 0.364, "400 K": 0.397, "500 K": 0.415, "600 K": 0.425}, "vibrational_entropy_at_300_k_j_per_k_and_mole_of_atoms": 22.8, "zero_point_energy_mev_per_atom": 58.3}, "vibrations": {"method": "Our sums over the same harmonic r²SCAN+rVV10 modes and Allen–Feldman diffusivities of our DFT code, with the cells pooled. A participation ratio is 1 where all atoms share a mode's energy equally.", "known_error": "They weren't checked against measurements. In four cells of various glasses, VASP's wavenumbers agreed within about 5 cm⁻¹ (root mean square). So small a cell describes the lowest band poorly, and overstates a localised mode's participation ratio.", "columns": ["per cent of the modes", "their mean diffusivity in mm²/s", "per cent of the conductivity at 300 K", "their mean participation ratio at Γ", "per cent of the infrared intensity at Γ, by the Born charges of every cell"], "by_wavenumber_per_cm": {"0 to 50": [2.3, 0.803, 6.5, 0.17, 0.2], "50 to 100": [9.5, 0.491, 16.3, 0.23, 1.4], "100 to 150": [11.3, 0.407, 15.8, 0.29, 3.7], "150 to 200": [9.8, 0.348, 11.4, 0.39, 6.6], "200 to 250": [9.4, 0.285, 8.6, 0.42, 10.0], "250 to 300": [9.2, 0.287, 8.1, 0.4, 16.6], "300 to 350": [9.0, 0.32, 8.3, 0.38, 19.7], "350 to 400": [8.1, 0.318, 7.0, 0.36, 13.8], "400 to 450": [7.2, 0.296, 5.4, 0.32, 8.5], "450 to 500": [6.4, 0.297, 4.4, 0.32, 6.9], "500 to 550": [5.6, 0.3, 3.6, 0.29, 5.5], "550 to 600": [4.2, 0.296, 2.4, 0.3, 3.3], "600 to 650": [2.5, 0.241, 1.1, 0.24, 1.4], "650 to 700": [2.7, 0.206, 0.9, 0.18, 1.1], "700 to 750": [1.8, 0.095, 0.2, 0.11, 0.7], "750 to 800": [0.8, 0.043, 0.0, 0.05, 0.6]}}, "dielectric_response": {"method": "Perturbation theory in r²SCAN+rVV10 by our DFT code, on a shifted 2×2×2 mesh, with the ions' part from the harmonic modes at Γ. One soft mode can dominate that part in a cell, so these are medians over every cell.", "known_error": "These weren't themselves checked against measurements. In 356 oxide cells both constants were a median 2% above those of a method in VASP, whose static constant erred by about 25% against measured oxides. That one was 1.6 to 1.8 times too high for five of nine films with much La or Zr, and only 0.4 to 0.6 of the four highest measured constants, those of Nb₂O₅, SrTa₂O₆, LaLuO₃ and a bismuth borate.", "electronic_dielectric_constant": 4.41, "static_dielectric_constant": 24.9, "mean_born_charges_e": {"Hf": 4.76, "La": 4.2, "O": -2.62, "Zr": 5.02}}, "notes_on_the_results": {"remarks": ["1 of the 6 melts showed Bragg peaks at first, and ended amorphous only when cooled again, faster."]}, "run_times": ["r²SCAN+rVV10 relaxation, perturbation theory with a field and Allen–Feldman sums in our DFT code, 6 runs (99 atoms): 635 to 923 s each on 16 vCPUs (AMD EPYC)."]}